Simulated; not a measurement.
{"formula": "CaPd2Si3", "space_group": "C2/m", "property": "electric field gradients and quadrupole couplings", "method": {"name": "r²SCAN", "program": "our DFT code", "known_error": "In our tests on 74 crystals, 83 quadrupole couplings of various elements lay typically 10% from the measured ones, and within 25% four times in five, though small ones can be far off."}, "notes": ["The gradients are for atoms at rest. Vzz is the tensor's principal value of largest size. A coupling is the size of eQVzz/h, for the isotope's tabulated quadrupole moment Q (Stone, IAEA, INDC(NDS)-0833, 2021). A site's number counts its element's sites in the structure's order."], "caution": "Some of these results are doubtful; see the notes after them.", "values": {"sites": {"Ca1": {"Vzz_1e21_V_per_m2": 0.46, "asymmetry": 0.12, "Vzz_axis": "at 66° to its shortest bond (to Pd)", "isotope": "43Ca", "quadrupole_coupling_size_MHz": 0.456, "highest_NQR_line_MHz": 0.098}, "Ca2": {"Vzz_1e21_V_per_m2": -0.6, "asymmetry": 0.56, "Vzz_axis": "along b", "isotope": "43Ca", "quadrupole_coupling_size_MHz": 0.595, "highest_NQR_line_MHz": 0.123}, "Pd1": {"Vzz_1e21_V_per_m2": 3.88, "asymmetry": 0.87, "isotope": "105Pd", "quadrupole_coupling_size_MHz": 61.9, "highest_NQR_line_MHz": 16.7}, "Pd2": {"Vzz_1e21_V_per_m2": -5.79, "asymmetry": 0.14, "isotope": "105Pd", "quadrupole_coupling_size_MHz": 92.5, "highest_NQR_line_MHz": 27.6}, "Pd3": {"Vzz_1e21_V_per_m2": 4.28, "asymmetry": 0.85, "isotope": "105Pd", "quadrupole_coupling_size_MHz": 68.3, "highest_NQR_line_MHz": 18.5}, "Si1": {"Vzz_1e21_V_per_m2": -3.18, "asymmetry": 0.47}, "Si2": {"Vzz_1e21_V_per_m2": 2.82, "asymmetry": 0.63}, "Si3": {"Vzz_1e21_V_per_m2": -2.63, "asymmetry": 0.58}, "Si4": {"Vzz_1e21_V_per_m2": 1.56, "asymmetry": 0.74}, "Si5": {"Vzz_1e21_V_per_m2": 2.12, "asymmetry": 0.84}}}, "structure": {"cell": {"a": 15.921, "b": 4.062, "c": 9.674, "beta": 104.85}, "sites": [["Ca", "2a", 0, 0, 0], ["Ca", "4i", 0.1508, 0, 0.7082], ["Pd", "4i", 0.2044, 0, 0.0903], ["Pd", "4i", 0.347, 0, 0.5481], ["Pd", "4i", 0.4951, 0, 0.2408], ["Si", "2d", 0, 0.5, 0.5], ["Si", "4i", 0.0527, 0, 0.3705], ["Si", "4i", 0.2171, 0, 0.3514], ["Si", "4i", 0.3562, 0, 0.0614], ["Si", "4i", 0.3616, 0, 0.8145]], "relaxed_in": "r²SCAN", "starting_structure": "a guess, made by putting other elements into a known structure and scaling its cell"}, "ground_state": {"method": "r²SCAN", "program": "our DFT code", "energy_above_hull_meV_per_atom": 117, "magnetic_order": "none"}, "notes_on_the_results": {"notes": ["The gradient at Pd1, Pd2 and Pd3 is what is left of large parts that cancel. In our repeats of gradients over 0.3 × 10²¹ V/m² that passed our other checks, our DFT code's and VASP's sizes differed by over a quarter at 3 of 36 sites of Pd and 12 of 55 of Pt.", "At Pd1, Pd2, Pd3, Si1, Si2, Si3, Si4 and Si5, a coarser mesh of k-points may change the gradient by up to a quarter, or by 0.04 × 10²¹ V/m² where it is small.", "Where the asymmetry is near 1, Vzz's sign and axis say little."]}, "run_times": {"this_property": ["Our DFT code, r²SCAN single point with electric field gradients, 2 runs (18 atoms): 19 s (375 k-points) and 40 s (768 k-points) on 16 vCPUs (AMD EPYC)."]}}